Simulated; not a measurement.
{"formula": "Rb2Er2PaTe6", "space_group": "C2/m", "property": "band gap", "method": {"name": "HSE06, without phonons or spin–orbit coupling", "program": "our DFT code", "known_error": "We have no test on such magnets, and in our tests on four magnetic dioxides of actinides HSE06 missed the measured gap by 0.3 eV on average."}, "notes": ["The least direct gap is taken within one spin.", "Spin–orbit coupling, which is left out, splits the 5f bands of protactinium, and may change this gap markedly.", "Real 4f levels can lie within the gap, and absorb light below it.", "HSE06 with spin–orbit coupling isn't set up here for magnets.", "Coordinates of k are in the reciprocal axes of the conventional cell.", "The remaining notes are on the crystal's structure and ground state.", "Few compounds of Pa have been made, so a missing competing phase is likelier than usual.", "Er is calculated as trivalent, with its 4f electrons held in the core, so their moment and levels are left out. Its PAW file is pslibrary's, regenerated with an added f projector that was set by agreement with VASP.", "A partly filled 5f shell has several states in r²SCAN, and a calculation can end in one that is up to 0.1 eV per atom above the lowest, with another gap and another ranking of the magnetic orders.", "Spin–orbit coupling, which is left out, splits the 5f bands of protactinium, and may change the band gap markedly.", "r²SCAN+rVV10 can choose the wrong magnetic order, or give one to a crystal that really has none."], "caution": "The crystal's structure or ground state is in some doubt; see the notes after the results.", "values": {"band_gap_eV": 1.96, "gap_type": "between opposite spins", "valence_top_at": "Γ", "conduction_bottom_at": "zone-boundary point k = (0.5, 0.5, −0.5)", "least_direct_gap_eV": 2.22, "least_direct_gap_at": "zone-boundary point k = (0.5, 0.5, −0.5)", "band_gap_with_spin_orbit_eV": null}, "structure": {"cell": {"a": 7.613, "b": 13.207, "c": 8.979, "beta": 106.38}, "sites": [["Rb", "4g", 0, 0.1654, 0], ["Er", "4h", 0, 0.3325, 0.5], ["Pa", "2c", 0, 0, 0.5], ["Te", "4i", 0.2725, 0, 0.3002], ["Te", "8j", 0.2361, 0.167, 0.7009]], "relaxed_in": "r²SCAN+rVV10", "starting_structure": "a calculated one from the Alexandria database"}, "ground_state": {"method": "r²SCAN+rVV10", "program": "our DFT code", "energy_above_hull_meV_per_atom": 5, "band_gap_eV": 0.83, "magnetic_order_without_4f_moments": "ferromagnetic", "kind_of_order_is_decided_in_this_method": false}, "notes_on_the_results": {"notes": ["The valence top is in the minority spin, and the conduction bottom in the other.", "The remaining notes are on the crystal's structure and ground state.", "The ground state's moments on protactinium are the spins alone, without the orbital moments that spin–orbit coupling brings. The real moments on protactinium, and their order, may be quite different, or they may vanish.", "The magnetic order is undecided, since the lowest states are too close to rank with confidence. The spins lie 7.6 Å or more apart and hardly couple, so they would be paramagnetic at all but the lowest temperatures."]}, "run_times": {"this_property": ["Our DFT code, HSE06 single point with band energies, 2 runs (11 atoms, 18 k-points, bands at 6 k-points, spin-polarised): 4.8 to 6.5 min each on 16 vCPUs.", "Our DFT code, PBEsol+U single point, 2 runs (11 atoms, 8 k-points, spin-polarised): 23 to 61 s each on 4 vCPUs (Intel Xeon).", "Our DFT code, PBEsol+U search for the lowest filling of the orbitals (11 atoms, 8 k-points, spin-polarised, light settings): 2.4 min on 4 vCPUs (Intel Xeon).", "Together these used 3.3 vCPU-hours."]}}